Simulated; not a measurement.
{"formula": "K2CeSc2S6", "space_group": "C2/m", "property": "orbital make-up of the electronic states", "method": {"name": "r²SCAN+rVV10, with Löwdin's projections of the states", "program": "our DFT code", "known_error": "In our tests on 61 crystals, our DFT code and VASP agreed within 0.05 eV on a centre and 1 point on a share nine times in ten, but another choice of orbitals often changes a share by 10 to 60% of itself, and typically moves a centre by 0.1 eV, or by 0.3 for an early metal's d and 0.7 for a metal's p."}, "notes": ["Our DFT code projects the states on free atoms' orbitals, made orthogonal by Löwdin's method, and our own script averages over energy, so counts and shares are approximate.", "A shell's centre is the mean energy of the middle 80% of its filled states, over all its element's atoms, and its marks are the means around their 10% and 90% points. Its count includes its share of the bonds, so a formally empty shell has one too.", "Energies are from the valence-band top, and states are counted down to −12 eV, or −17 for K 3p, Ce 5d, Sc 3d and S 3p. A shell may have gaps between its marks, so its centre is a mean and needn't be a level. Weight in a distant band can pull a mark far out, and the centre too.", "The shares of the highest filled and the lowest empty state are means over any states that are degenerate with them. Those within 0.3 eV can differ, since a flatter band nearby can outweigh that state.", "The rest of the states lies in shells that aren't named, such as most elements' outer s, or in no orbital, as between the atoms. Most metals' empty p shells aren't projected on, so their neighbours' counts and shares take in part of that weight.", "The d shells of Ce and Sc are wide enough to take in part of the neighbours' states, so their weight in the filled states can be too high.", "These states are calculated without spin–orbit coupling, which would split Ce 4f.", "The remaining notes are on the crystal's structure and ground state.", "r²SCAN leaves the 4f electron of trivalent Ce at the Fermi level, which can make an insulator a metal. A partly filled 4f shell has several states in r²SCAN, and a calculation can end in one that is up to 0.1 eV per atom above the lowest.", "The gap in r²SCAN+rVV10 is typically 20 to 30% too narrow, by our tests."], "caution": "The crystal's structure or ground state is in some doubt; see the notes after the results.", "values": {"filled_shells": {"K 3p": {"electrons_per_atom": 6.0, "centre_eV": -12.73, "lower_mark_eV": -12.9, "upper_mark_eV": -12.4}, "Ce 5d": {"electrons_per_atom": 2.2, "centre_eV": null, "lower_mark_eV": null, "upper_mark_eV": -1.1}, "Ce 4f": {"electrons_per_atom": 1.0, "centre_eV": -0.62, "lower_mark_eV": -1.8, "upper_mark_eV": -0.2}, "Sc 3d": {"electrons_per_atom": 1.6, "centre_eV": null, "lower_mark_eV": null, "upper_mark_eV": -0.9}, "S 3p": {"electrons_per_atom": 4.8, "centre_eV": -1.46, "lower_mark_eV": -2.7, "upper_mark_eV": -0.4}}, "shares_within_0.3_eV_of_the_valence_band_top_percent": {"S 3p": 84, "Ce 4f": 11, "Sc 3d": 1, "Ce 5d": 1, "the rest": 2}, "shares_within_0.3_eV_of_the_conduction_band_bottom_percent": {"Ce 4f": 95, "S 3p": 2, "Sc 3d": 2, "the rest": 1}, "shares_of_the_highest_filled_state_percent": {"S 3p": 78, "Ce 4f": 21, "the rest": 1}, "shares_of_the_lowest_empty_state_percent": {"Ce 4f": 98, "Sc 3d": 1}}, "structure": {"cell": {"a": 6.645, "b": 11.596, "c": 7.7, "beta": 106.63}, "sites": [["K", "4g", 0, 0.1652, 0], ["Ce", "2c", 0, 0, 0.5], ["Sc", "4h", 0, 0.3333, 0.5], ["S", "4i", 0.2818, 0, 0.3061], ["S", "8j", 0.2356, 0.1733, 0.693]], "relaxed_in": "r²SCAN+rVV10", "starting_structure": "a calculated one from the Alexandria database"}, "ground_state": {"method": "r²SCAN+rVV10", "program": "our DFT code", "energy_above_hull_meV_per_atom": 33, "magnetic_order": "none"}, "notes_on_the_results": {"notes": ["Part of Ce 5d lies far down, among the s bands, which pull its lower mark down to −11.3 eV, and can pull its centre too, which comes out at −3.31 eV, so neither is given as a value.", "Part of Sc 3d lies far down, among the s bands, which pull its lower mark down to −8.1 eV, and can pull its centre too, which comes out at −2.01 eV, so neither is given as a value.", "The highest energy at which K 3p holds most of the states is −12.58 eV, and the next band begins 0.55 eV above that.", "The remaining notes are on the crystal's structure and ground state.", "Its Ce comes out tetravalent, with no moment, which is doubtful in a compound without N, O, F or Cl: in our tests Ce was trivalent in all 30 such compounds that had a gap and a measured structure, though most of their formulas ask for that. So the real crystal, if it exists, may have moments on Ce, and then a narrower gap or none, whatever the method's usual error."]}, "run_times": {"this_property": ["Our DFT code, r²SCAN+rVV10 single point with density of states (11 atoms, 100 k-points, 800-point k-mesh for the density of states): 62 s on 16 vCPUs (Intel Xeon)."]}}